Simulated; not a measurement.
{"formula": "Nb9VO25", "space_group": "I-4", "property": "point defect", "of": {"defect": "O vacancy", "site": ["O", "8g", 0.1764, 0.783, 0.0076]}, "method": {"name": "r²SCAN supercell at one k-point, searched from several starting structures in PBEsol, relaxed in VASP, given its energies by single points in our DFT code, corrected for its size, and set against HSE06's band edges", "program": "VASP 6.6.1 for the supercells' structures, with our DFT code for their energies, our DFT code for the band edges and the permittivity, and pydefect 0.10.1 for the correction", "known_error": "Seven anion vacancies' levels were 0.6 eV from measured ones on average; formation energies were 0.5 eV off for Schottky and Frenkel pairs, nearly all in halides, and a like calculation of neutral oxygen vacancies was 0.8 eV off. All those tests but the oxygen vacancies' had VASP's energies for the supercells, and not our DFT code's. The cells weren't relaxed again in our DFT code, which would usually change the energies only slightly."}, "notes": ["In such a compound of Nb and V, HSE06's gap may be too wide as well as too narrow, and the levels' depths err with it. The edges' error also passes into the formation energies of charged states, and of those with a shallow or localised carrier.", "The remaining notes are on the crystal's structure and ground state.", "In our tests on thirteen oxides of pentavalent V, the gap in r²SCAN was from 13% narrower than the measured one to 30% wider, and more often wider."], "caution": "Some of these results are doubtful; see the notes after them.", "values": {"host_band_gap_eV": 3.51, "stable_charges": [2, 1, 0], "further_charges_may_be_stable": true, "transition_levels": [{"charges": "+2/+1", "above_valence_band_eV": 3.5, "below_conduction_band_eV": 0.0, "kind": "shallow donor"}, {"charges": "+1/0", "above_valence_band_eV": 3.51, "below_conduction_band_eV": 0.0, "kind": "shallow donor"}], "formation_energy_with_fermi_level_at_valence_band_top_eV": {"+2": -4.77, "+1": -1.27, "0": 2.24}, "formation_energy_with_fermi_level_in_mid_gap_eV": -1.26, "growth_for_these_energies": {"favours_the_defect": "most", "chemical_potentials_from_elements_at_0_K_eV": {"O": -2.41}, "in_equilibrium_with": ["solid Nb₂O₅ from the Materials Project", "solid NbVO₄ (structure by analogy)"]}, "opposite_growth": {"chemical_potentials_from_elements_at_0_K_eV": {"O": -1.1}, "in_equilibrium_with": ["O₂ gas at 1000 K and 1 bar"], "adds_to_formation_energy_eV": 1.31}}, "structure": {"cell": {"a": 15.79, "c": 3.818}, "sites": [["Nb", "2a", 0, 0, 0], ["Nb", "8g", 0.106, 0.2183, 0.0002], ["Nb", "8g", 0.1161, 0.6752, 0.992], ["V", "2c", 0, 0.5, 0.25], ["O", "2b", 0, 0, 0.5], ["O", "8g", 0.012, 0.7204, 0.9924], ["O", "8g", 0.0515, 0.116, 0.0013], ["O", "8g", 0.055, 0.4271, 0.4894], ["O", "8g", 0.112, 0.2513, 0.4979], ["O", "8g", 0.1473, 0.6584, 0.5012], ["O", "8g", 0.1764, 0.783, 0.0076]], "relaxed_in": "r²SCAN", "starting_structure": "a calculated one from the Materials Project"}, "ground_state": {"method": "r²SCAN", "program": "our DFT code", "energy_above_hull_meV_per_atom": 0, "magnetic_order": "none"}, "notes_on_the_results": {"notes": ["By its imaginary polar vibration the perfect crystal would distort at 0 K, and these numbers are for the undistorted form.", "Charges from +2 to 0 were calculated, in a supercell of 105 atoms whose images lie 11.5 Å apart. There, at one mean-value k-point, away from Γ, VASP relaxed eight defect structures with PBEsol, and then, with r²SCAN, the best at each charge that the defect held. A relaxation stops, often at its first step in the second functional, once it is predicted to gain under 4 meV more in the first or 8 meV in the second, and that gain is counted. One that runs out of steps may have up to 50 meV left. The size correction (after Kumagai and Oba) uses a static permittivity taken as 75 to over 200 by axis. In our DFT code's perturbation theory with r²SCAN a polar vibration is imaginary, at 137i cm⁻¹, so the crystal has no static permittivity of its own, and that vibration is taken as real and very soft. Of three sites it is on the one that is lowest at a charge of +2, by 0.17 and 0.27 eV in PBEsol. Its other charges were started only there, and on another site its levels may differ. Of the seven sites that O has, only three were calculated.", "Aligned by the mean electrostatic potential, HSE06's valence-band top lies 0.68 eV below r²SCAN's, and its conduction-band bottom 0.33 eV above r²SCAN's, whose gap is 2.50 eV with the supercell's settings. Unless it is said below, a deep level stays put while those edges move, so its depth changes by that edge's shift.", "The formation energies and levels are from single points in our DFT code with r²SCAN, at the same k-point, on the structures that VASP relaxed: the perfect cell's and the defect's at a charge of +2. The elements' energies are our DFT code's too, as the chemical potentials are. The structures, the spins, the orbitals that decide which states count and the band masses are VASP's. So are r²SCAN's own gap and band edges above.", "The level (+2/+1) is shallow: no deeper state of its electron was found by a search that began in PBEsol, and a hydrogen-like model with a calculated band mass of 1.4 free-electron masses binds it by under 0.01 eV. The level (+1/0) is shallow: no deeper state of its electron was found by a search that began in PBEsol, and a hydrogen-like model with a calculated band mass of 1.4 free-electron masses binds it by under 0.01 eV.", "At a charge of +2, its 2 nearest Nb (at first 1.87 to 1.95 Å away) move about 0.35 Å outwards.", "No run was made at a negative charge, since the search stops where PBEsol shows no level of the defect's own for more electrons, so such a state isn't ruled out.", "O₂ is taken as no richer than at 1000 K and 1 bar, and all else is at 0 K. With the Fermi level less than 2.38 eV above the valence-band top its energy is below zero, so it would form until it had pushed the Fermi level back."]}, "run_times": {"this_property": ["Our DFT code, r²SCAN single point, 3 runs: from 31 s (35 atoms, 24 k-points) to 88 s (105 atoms, 1 k-point) on 4 vCPUs (Intel Xeon), summing to 3.4 min.", "Our DFT code, HSE06 single point with band energies (35 atoms, 24 k-points, bands at 3 k-points): 3.6 min on 16 vCPUs (AMD EPYC).", "Our DFT code, r²SCAN single point with band energies (35 atoms, 40 k-points, bands at 4 k-points): 66 s on 4 vCPUs (Intel Xeon Platinum 8488C).", "Our DFT code, r²SCAN DFPT Γ-point phonons, permittivity and Born charges with their ground state (35 atoms, 40 k-points, further k-points of its own for the field's response): 2.5 min on 16 vCPUs (AMD EPYC).", "pydefect, finite-size charge corrections, 7 runs: 2 to 3 s each on 4 vCPUs, summing to 17 s.", "Its runs, timed or not, include those on the perfect crystal, and any on an element, but not those behind its hull of competing phases."]}}